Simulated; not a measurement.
{"formula": "SeO2", "space_group": "P2_12_12_1", "property": "surface energy and band edges", "of": {"face": "(0 1 1)", "termination": "O, with Se at 0.23 Å, O at 0.45 Å and O at 0.81 Å beneath it as cut"}, "method": {"name": "r²SCAN+rVV10 on a slab, with HSE06 for the band edges that are marked so", "program": "dft", "known_error": "In our tests on ten faces, ionisation energies were on average 0.4 eV off in HSE06 and 0.8 in r²SCAN, and up to 1.1 and 1.7 too low (MgO), and seven faces' affinities 0.3 and 0.4 eV off on average, and up to 0.9 and 1.2; the surface energy is untested."}, "notes": ["Layers, chains or molecules can stay where the learned potential left them, with forces under the limit, so the outer atoms' moves are unsure.", "The cut breaks no bond between nearest neighbours.", "The slab is bare and stoichiometric. A learned potential (PET-OMat) chose its cut and starting positions, from which r²SCAN+rVV10 relaxed it, with its middle held. A reconstruction may have been missed.", "The remaining notes are on the crystal's structure and ground state.", "The gap in r²SCAN+rVV10 is typically 20 to 30% too narrow, by our tests."], "caution": "The crystal's structure or ground state is in some doubt; see the notes after the results.", "values": {"surface_energy_J_per_m2": 0.27, "ionisation_energy_eV": 7.5, "electron_affinity_eV": 3.68, "ionisation_energy_hse06_eV": 8.11, "electron_affinity_hse06_eV": 3.3, "gap_at_face_eV": 3.81, "tensile_surface_stress_averaged_over_directions_N_per_m": -0.2, "outer_atoms_move_out_from_slab_middle_A": {"O": 0.08}}, "structure": {"cell": {"a": 4.285, "b": 4.993, "c": 8.026}, "sites": [["Se", "4a", 0.1718, 0.0676, 0.4024], ["O", "4a", 0.1959, 0.1971, 0.2174], ["O", "4a", 0.2203, 0.6386, 0.0334]], "relaxed_in": "r²SCAN+rVV10", "starting_structure": "a calculated one from the Alexandria database", "slab": {"atoms": 60, "thickness_A": 21.2, "surface_cell": {"a": 4.28, "b": 9.45, "gamma": 90.0}}}, "ground_state": {"method": "r²SCAN+rVV10", "program": "dft", "energy_above_hull_meV_per_atom": 20, "magnetic_order": "none"}, "notes_on_the_results": {"notes": ["The remaining notes are on the crystal's structure and ground state.", "The crystal lies 20 meV per atom above another structure of this formula, a measured one (COD 9008418) in space group P4_2/mbc."]}, "run_times": {"this_property": ["The learned potential PET-OMat, first guess at the structure, which DFT may not use (12 atoms): 9 s on 4 vCPUs (AMD EPYC).", "The learned potential PET-OMat, screening and relaxations of candidate slabs, 3 runs (at most 128 atoms): from 72 s (1 face) to 15 min (12 faces) on 16 vCPUs (AMD EPYC), summing to 17 min.", "r²SCAN+rVV10 relaxation in a fixed cell, 8 runs (cell with vacuum): from 20 s (24 atoms, 16 k-points, 8 steps) to 35 s (36 atoms, 16 k-points, 7 steps) on 16 vCPUs, summing to 3.5 min.", "r²SCAN+rVV10 single point, 8 runs (cell with vacuum): from 9 s (24 atoms, 25 k-points) to 32 s (60 atoms, 15 k-points) on 16 vCPUs, summing to 2.3 min.", "r²SCAN+rVV10 single point, 7 runs: from 7 s (12 atoms, 90 k-points) to 34 s (36 atoms, 6 k-points, cell with vacuum) on 4 vCPUs, summing to 2.0 min.", "r²SCAN+rVV10 single point with band energies, 4 runs (cell with vacuum): from 31 s (36 atoms, 25 k-points, bands at 33 k-points) to 54 s (60 atoms, 15 k-points, bands at 26 k-points) on 16 vCPUs (AMD EPYC), summing to 2.8 min.", "r²SCAN+rVV10 single point with band energies, 2 runs (12 atoms, bands at 1 k-point): 5 s (32 k-points) and 6 s (75 k-points) on 4 vCPUs (Intel Xeon).", "HSE06 single point with band energies (12 atoms, 32 k-points, bands at 6 k-points): 25 s on 16 vCPUs (AMD EPYC).", "HSE06 single point, 4 runs (cell with vacuum): from 20 s (24 atoms, 9 k-points) to 67 s (36 atoms, 6 k-points) on 16 vCPUs, summing to 2.8 min.", "Together these used 8.0 vCPU-hours.", "These runs were for 4 cuts of its faces together."]}}